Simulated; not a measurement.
{"subject": "Segregation of As in place of Si to the Σ3 (112)[1-10] symmetric tilt boundary of CoSi2 (fluorite)", "series": ["Guests in place of Si at the Σ3 (112)[1-10] symmetric tilt boundary of CoSi2 (fluorite), in which the guest changes", "As in place of Si at the grain boundaries of CoSi2 (fluorite), in which the boundary changes"], "method": "Plane-wave PAW r²SCAN, at a cutoff of 510 eV, with no spin–orbit coupling, zero-point energy or entropy. The periodic cell has 198 sites and one guest for every 1.04 nm² of the boundary, 9.2 Å from its images. Its size is fixed, and its second boundary, whose atoms are held, is 12.1 Å away. The learned potential PET-MAD proposed forms at the boundary from 91 starts. r²SCAN relaxed 11 of those forms, mostly the likeliest to be lowest. The perfect crystal, in a cell of 96 sites, was searched likewise. Throughout, the perfect crystal included, the guest replaces one Si atom. It may prefer another sort of site, which isn't compared here. A guest beside a vacancy wasn't tried, and a large one may lie lower there. Relaxations ran to 0.015 eV/Å, looser than the program's default, on 4 k-points with a Gaussian smearing of 0.25 eV. Each energy is a single point on 24 k-points, at a smearing of 0.15 eV, with a search for lower electronic states, extrapolated to no smearing. In those the program solves a few k-points and interpolates to the rest, which isn't its default, and the search's trials take a coarser mesh. The other cells' meshes are about as dense. The other methods are such single points on r²SCAN's lowest structures, scaled to their own volume of CoSi2: PBEsol (390 eV, lengths × 0.9993) and RPBE (390 eV, lengths × 1.0144). Neighbours are an element's atoms up to 1.25 times as far as its nearest. A segregation energy is a form's energy less that of the guest's lowest form in the perfect crystal, so a negative one means that the boundary binds it. Whether the guest would dissolve or precipitate isn't tested.", "known_errors": "In our tests on 6 cases in conducting compounds, twice the area moved the lowest segregation energy by 0.03 eV on average (3% of the mean size, and at most 0.05 eV), and the change in the work of separation by 0.02 eV on average (2% of the mean size, and at most 0.03 eV). Harder searches on other potentials found a form over 0.05 eV lower, in the bulk or at the boundary, in 1 of 20 random cases, and on the faces in 1 of 20. The wider cells were of NiAl, RuAl and TiN, the searches were in those, ZrN and TaN, and neither had a silicide or an antisite. ", "lab_check": "Too few measurements could be compared to pass or fail our segregation energies in conducting compounds. Against the only one, a loosely measured free energy in NiAl, r²SCAN bound the guest too strongly, by 438% of the measured size.", "clean_boundary": {"method": "r²SCAN", "crystal": "fluorite", "sigma": 3, "disorientation_deg": 60.0, "energy_J_m2": 0.712, "excess_volume_A": 0.14, "work_of_separation_J_m2": 3.52, "roomiest_hole_radius_A": 2.33, "roomiest_hole_radius_in_the_bulk_A": 2.3, "repeat_in_coincidence_cells": 1, "found_by": "A search of 869 trials on interatomic potentials, ranked by the learned PET-MAD, varied the grains' slide, the boundary's number of atoms and its repeat, at the crystal's composition. r²SCAN relaxed the lowest candidates, and this is the lowest of those that ended soundly, or the simplest that ties with it."}, "in_the_perfect_crystal": [{"form": "in place of Si", "r²SCAN": {"site_without_the_guest": {"neighbours": "4 Co at a mean 2.30 Å and 6 Si at a mean 2.66 Å", "Voronoi_volume_A3": 13.5}, "guest_to_neighbours_A": {"Co": [2.3, 2.3, 2.3, 2.31], "Si": [2.71, 2.71, 2.72, 2.72, 2.72, 2.72]}, "guest_Voronoi_volume_A3": 14.0, "largest_move_of_the_host_A": 0.06, "guest_Bader_charge_e": -0.2}}], "at_the_boundary": [{"form": "in place of Si, on the plane (the roomiest site)", "such_places_per_nm2": 2.89, "r²SCAN": {"site_without_the_guest": {"neighbours": "3 Co at a mean 2.29 Å and 5 Si at a mean 2.64 Å", "Voronoi_volume_A3": 15.8}, "guest_to_neighbours_A": {"Co": [2.29, 2.3, 2.35], "Si": [2.59, 2.66, 2.67, 2.88, 2.89, 3.01]}, "guest_Voronoi_volume_A3": 16.6, "largest_move_of_the_host_A": 0.1, "guest_Bader_charge_e": -0.27, "segregation_energy_eV": -0.18}}, {"form": "in place of Si, 1.0 Å from the plane", "such_places_per_nm2": 2.89, "r²SCAN": {"site_without_the_guest": {"neighbours": "4 Co at a mean 2.40 Å and 6 Si at a mean 2.68 Å", "Voronoi_volume_A3": 14.1}, "guest_to_neighbours_A": {"Co": [2.3, 2.31, 2.31, 2.74], "Si": [2.41, 2.79, 2.81, 2.81, 2.87, 2.87]}, "guest_Voronoi_volume_A3": 14.9, "largest_move_of_the_host_A": 0.17, "guest_Bader_charge_e": -0.34, "segregation_energy_eV": -0.18}}, {"form": "in place of Si, 3.2 Å from the plane", "such_places_per_nm2": 2.89, "r²SCAN": {"site_without_the_guest": {"neighbours": "4 Co at a mean 2.31 Å and 6 Si at a mean 2.68 Å", "Voronoi_volume_A3": 13.8}, "guest_to_neighbours_A": {"Co": [2.29, 2.29, 2.34, 2.34], "Si": [2.68, 2.68, 2.77, 2.78, 2.8, 2.8]}, "guest_Voronoi_volume_A3": 14.4, "largest_move_of_the_host_A": 0.08, "guest_Bader_charge_e": -0.2, "segregation_energy_eV": -0.01}}, {"form": "in place of Si, 1.2 Å from the plane", "such_places_per_nm2": 2.89, "r²SCAN": {"site_without_the_guest": {"neighbours": "4 Co at a mean 2.30 Å and 6 Si at a mean 2.71 Å", "Voronoi_volume_A3": 13.7}, "guest_to_neighbours_A": {"Co": [2.26, 2.33, 2.35, 2.35], "Si": [2.6, 2.63, 2.63, 2.68, 3.02, 3.02]}, "guest_Voronoi_volume_A3": 14.3, "largest_move_of_the_host_A": 0.1, "guest_Bader_charge_e": -0.29, "segregation_energy_eV": 0.0}}, {"form": "in place of Si, 0.1 Å from the plane (the tightest site)", "such_places_per_nm2": 2.89, "r²SCAN": {"site_without_the_guest": {"neighbours": "5 Co at a mean 2.35 Å and 6 Si at a mean 2.77 Å", "Voronoi_volume_A3": 13.2}, "guest_to_neighbours_A": {"Co": [2.34, 2.35, 2.36, 2.36, 2.36], "Si": [2.69, 2.71, 2.71, 2.82, 3.01, 3.01]}, "guest_Voronoi_volume_A3": 13.7, "largest_move_of_the_host_A": 0.11, "guest_Bader_charge_e": -0.22, "segregation_energy_eV": 0.02}}, {"form": "in place of Si, 1.4 Å from the plane", "such_places_per_nm2": 2.89, "r²SCAN": {"site_without_the_guest": {"neighbours": "3 Co at a mean 2.26 Å and 6 Si at a mean 2.57 Å", "Voronoi_volume_A3": 13.3}, "guest_to_neighbours_A": {"Co": [2.28, 2.28, 2.35], "Si": [2.44, 2.69, 2.69, 2.7, 2.7, 2.74]}, "guest_Voronoi_volume_A3": 14.5, "largest_move_of_the_host_A": 0.17, "guest_Bader_charge_e": -0.49, "segregation_energy_eV": 0.03}}], "lowest_form": {"segregation_energy_eV": {"r²SCAN": -0.18, "PBEsol": -0.21, "RPBE": -0.22}, "agreement": "The methods agree on the sign. In r²SCAN, PBEsol and RPBE the boundary binds the guest. They span 0.04 eV, or 18% of the largest."}, "cohesion": {"method": "The cell is parted at the weakest cut that was found for the clean boundary (others may be as weak) by 13 Å of vacuum, with a dipole correction, and relaxed. The change in the work of separation is the guest's energy on the faces less that in its lowest form at the boundary (Rice and Wang's measure), so a positive one strengthens it and a negative one embrittles it. This is ideal brittle parting, with no plasticity, and it matters only as far as the guest gathers there. r²SCAN relaxed 5 of the potential's forms on the faces.", "lab_check": "Too few measurements could be compared to pass or fail our changes to cohesion in conducting compounds. r²SCAN had the right sign for 0 of 2 guests that mechanical tests find to strengthen NiAl's boundaries, or for 2 of 2 with the guest left where the cut finds it. No other compound was checked.", "doubts": ["Some of these results are doubtful; see the notes after them."], "with_the_guest_in_its_lowest_form_on_or_just_under_either_face": {"form": "in place of Si, 0.2 Å beyond the outermost plane of a face that ends in Si", "r²SCAN": {"site_without_the_guest": {"neighbours": "2 Co at a mean 2.21 Å and 3 Si at a mean 2.56 Å"}, "guest_to_neighbours_A": {"Co": [2.37, 2.37], "Si": [2.59, 2.59, 2.79]}, "largest_move_of_the_host_A": 0.05, "guest_Bader_charge_e": -0.26, "change_in_work_function_eV": 0.02, "segregation_energy_eV": -1.43}, "change_in_work_of_separation_eV_per_guest": {"r²SCAN": -1.26, "PBEsol": -1.12, "RPBE": -1.19}, "at_this_coverage": {"r²SCAN": {"J_m2": -0.19, "percent_of_the_clean_work": -5.5}}, "agreement": "The methods agree on the sign. In r²SCAN, PBEsol and RPBE it lowers the work of separation of the boundary. They span 0.14 eV, or 11% of the largest."}, "with_the_guest_left_where_that_cut_finds_it": {"form": "in place of Si, 0.6 Å beneath the outermost plane of a face that ends in Si, though open to the vacuum", "r²SCAN": {"site_without_the_guest": {"neighbours": "2 Co at a mean 2.22 Å and 5 Si at a mean 2.61 Å"}, "guest_off_that_site_A": 0.48, "guest_to_neighbours_A": {"Co": [2.46, 2.46], "Si": [2.65, 2.65, 2.74, 2.75, 3.04]}, "largest_move_of_the_host_A": 0.06, "guest_Bader_charge_e": -0.23, "change_in_work_function_eV": 0.03, "segregation_energy_eV": -1.1}, "change_in_work_of_separation_eV_per_guest": {"r²SCAN": -0.92, "PBEsol": -0.85, "RPBE": -0.93}, "at_this_coverage": {"r²SCAN": {"J_m2": -0.14, "percent_of_the_clean_work": -4.0}}, "agreement": "The methods agree on the sign. In r²SCAN, PBEsol and RPBE it lowers the work of this parting, which isn't the easiest. They span 0.08 eV, or 9% of the largest."}, "notes_on_the_results": {"doubts": ["So its faces are metastable, and the value of a guest that disturbs them is unsure by up to about 0.9 eV."]}}, "structure": {"about": "The lowest form at the boundary, relaxed in r²SCAN, in Å, from the guest outwards. The boundary is normal to z.", "cell": [[11.276, 0.0, 0.0], [0.0, 9.207, 0.0], [0.0, 0.0, 24.144]], "atoms": "As 0.00 0.00 0.00; Co 0.00 -1.05 2.03; Co -0.01 -0.46 -2.26; Co 0.00 2.35 -0.06; Si 0.00 1.31 2.23; Si 1.89 -1.30 -1.35; Si -1.90 -1.30 -1.35; Si 1.90 -1.91 1.03; Si -1.91 -1.91 1.03; Si 0.00 1.86 -2.37; Si 1.89 2.75 1.24; Si -1.90 2.75 1.24; Si 0.00 -2.83 -2.26; Si 3.75 -0.10 0.04; Si -3.76 -0.10 0.04; Si 1.88 -0.34 3.24; Si -1.89 -0.34 3.24; Si 1.88 0.33 -3.37; Si -1.89 0.33 -3.37; Si 1.88 3.27 -1.23; Si -1.88 3.27 -1.23; Si 0.00 -3.38 2.26; Co 1.88 -3.57 -1.13; Co -1.89 -3.57 -1.13; Co 1.89 1.94 3.31; Co -1.89 1.94 3.31; Co 3.76 -0.41 -2.19; Co -3.77 -0.41 -2.19; Co 3.76 2.29 -0.08; Co -3.77 2.29 -0.08; Co 3.76 -1.06 2.05; Co -3.76 -1.06 2.05; Si 3.76 1.27 2.15; Si 0.00 -4.52 -0.10; Si -3.77 1.27 2.15; Si 0.00 -1.20 -4.44; Si 0.00 -1.83 4.29; Co 1.88 2.64 -3.40; Co -1.88 2.64 -3.40; Co 1.88 -4.16 1.21; Co -1.88 -4.16 1.21; Si 3.76 1.87 -2.37; Si -3.76 1.87 -2.37; Si 0.00 2.75 4.41; Si 3.76 -2.81 -2.26; Si -3.77 -2.81 -2.26; Si 3.76 -3.39 2.27; Si -3.76 -3.39 2.27; Si 0.00 3.41 -4.49; Co 0.00 -3.50 -4.42; Si 1.88 4.28 3.33; Si -1.88 4.28 3.33; Si 1.88 -4.27 -3.35; Si -1.88 -4.27 -3.35; Co 1.87 -1.10 5.40; Co -1.88 -1.10 5.40; Co 1.88 -0.43 -5.51; Co -1.88 -0.43 -5.51; Si 3.76 -4.54 -0.09; Si -3.76 -4.54 -0.09; Si 1.88 1.21 5.48; Si -1.88 1.21 5.48; Si 3.76 -1.19 -4.42; Si -3.76 -1.19 -4.42; Si 5.63 -1.28 -1.32; Si 3.76 -1.84 4.31; Si -3.76 -1.84 4.31; Si 5.63 -1.88 1.02; Co 0.00 -4.14 4.40; Si 1.88 1.88 -5.58; Si -1.88 1.88 -5.58; Si 5.63 2.75 1.23; Si 3.76 2.74 4.41; Si -3.77 2.74 4.41; Si 1.88 -2.73 -5.51; Si -1.88 -2.73 -5.51; Si 0.00 -0.33 6.50; Si 5.63 -0.34 3.25; Si 5.63 0.34 -3.37; Si 0.00 0.34 -6.60; Si 5.64 3.27 -1.23; Si 1.88 -3.40 5.48; Si -1.88 -3.40 5.48; Co 3.76 -3.49 -4.42; Co 5.63 -3.57 -1.14; Co -3.76 -3.49 -4.42; Si 3.75 3.41 -4.49; Si -3.76 3.41 -4.49; Co 5.63 1.94 3.30; Co 0.00 1.97 6.58; Co 5.64 2.64 -3.41; Co 5.64 -4.15 1.21; Co 3.76 -4.15 4.41; Co -3.76 -4.15 4.41; Co 0.00 2.65 -6.67; Si 3.75 -0.33 6.50; Si -3.76 -0.33 6.50; Si 3.76 0.34 -6.61; Si -3.76 0.34 -6.61; Si 5.63 4.28 3.33; Co 3.76 1.97 6.58; Si 5.64 -4.27 -3.35; Co -3.76 1.97 6.58; Si 0.00 4.28 6.56; Si 0.00 -4.26 -6.60; Co 5.64 -1.10 5.41; Co 5.64 -0.42 -5.51; Si 5.64 1.21 5.47; Si 1.88 -1.19 -7.68; Si -1.88 -1.19 -7.68; Si -1.88 -1.87 7.58; Si 1.88 -1.87 7.58; Co -3.76 2.65 -6.67; Co 3.76 2.65 -6.67; Si 5.64 1.88 -5.58; Si 5.64 -2.73 -5.51; Si 1.88 2.74 7.67; Si -1.88 2.74 7.67; Si 5.64 -3.40 5.48; Co 1.88 -3.50 -7.68; Co -1.88 -3.50 -7.68; Si 1.88 3.39 -7.77; Si -1.88 3.39 -7.77; Si 3.76 4.27 6.57; Si -3.76 4.27 6.57; Si 3.76 -4.26 -6.60; Si -3.76 -4.26 -6.60; Co 0.00 -1.10 8.67; Co 0.00 -0.38 -8.77; Si 0.00 1.21 8.71; Co 1.88 -4.18 7.66; Co -1.88 -4.18 7.66; Si 0.00 1.90 -8.83; Si 0.00 -2.72 -8.75; Si 0.00 -3.39 8.72; Co -3.76 -1.10 8.67; Co 3.76 -1.10 8.67; Co 3.76 -0.38 -8.77; Co -3.76 -0.38 -8.78; Si -3.76 1.20 8.71; Si 3.76 1.20 8.71; Si 5.64 -1.19 -7.68; Si -5.64 -1.87 7.58; Si 3.76 1.90 -8.83; Si -3.76 1.90 -8.83; Si -1.88 -0.33 9.70; Si 1.88 -0.33 9.70; Si 5.64 2.73 7.67; Si 3.76 -2.72 -8.75; Si -3.76 -2.72 -8.75; Si 3.76 -3.40 8.72; Si -3.76 -3.40 8.72; Si 1.88 0.29 -9.93; Si -1.88 0.29 -9.93; Co 5.64 -3.50 -7.67; Si 5.64 3.39 -7.77; Co -1.88 1.95 9.89; Co 1.88 1.95 9.89; Co 5.64 -4.18 7.66; Co 1.88 2.62 -10.02; Co -1.88 2.62 -10.02; Si 1.88 -4.26 -9.81; Si -1.88 -4.26 -9.81; Si -1.88 4.35 9.82; Si 1.88 4.35 9.82; Si 0.00 -1.18 -10.85; Si 0.00 -1.73 10.84; Si 0.00 2.82 10.75; Si -5.64 -0.33 9.70; Si 5.64 0.29 -9.93; Co 0.00 -3.49 -10.87; Si -3.76 -1.18 -10.85; Si 3.76 -1.18 -10.85; Co -5.64 1.95 9.89; Si 0.00 3.44 -11.05; Si -3.76 -1.73 10.84; Si 3.76 -1.73 10.84; Co 0.00 -4.10 10.93; Si -3.76 2.82 10.75; Si 3.76 2.82 10.75; Co -5.64 2.63 -10.02; Co -3.76 -3.49 -10.87; Co 3.76 -3.49 -10.87; Si -5.64 -4.26 -9.81; Si -5.64 4.35 9.82; Co -1.88 -0.73 11.98; Co 1.88 -0.73 11.98; Si -3.76 3.44 -11.05; Si 3.76 3.44 -11.05; Co -3.76 -4.10 10.93; Co 3.76 -4.10 10.93; Si -1.88 1.66 -12.02; Si 1.88 1.66 -12.02; Si -1.88 -3.12 11.97; Si 1.88 -3.12 11.97; Co -5.64 -0.73 11.98; Si -5.64 1.66 -12.02; Si -5.64 -3.12 11.97"}, "run_times": ["relaxations with the learned potential PET-MAD, which propose the guest's sites, 3 runs (96 to 198 atoms): 84 to 639 s each on 16 vCPUs (AMD EPYC).", "r²SCAN relaxation, 15 runs (96 to 198 atoms): 70 to 1,329 s each on 8 vCPUs (AMD EPYC, Intel Xeon).", "r²SCAN single point, with a search for lower electronic states, in the DFT code, 2 runs (96 atoms): 477 to 1,445 s each on 8 vCPUs (AMD EPYC, Intel Xeon).", "PBEsol stresses of the perfect crystal, for its lattice, in the DFT code (3 atoms): 6 s on 16 vCPUs (AMD EPYC).", "PBEsol single point, with a search for lower electronic states, in the DFT code, 2 runs (96 atoms): 176 to 616 s each on 8 vCPUs (AMD EPYC, Intel Xeon).", "RPBE stresses of the perfect crystal, for its lattice, in the DFT code (3 atoms): 6 s on 16 vCPUs (AMD EPYC).", "RPBE single point, with a search for lower electronic states, in the DFT code, 2 runs (96 atoms): 163 to 253 s each on 8 vCPUs (AMD EPYC).", "r²SCAN single point, with a search for lower electronic states, in the DFT code, 7 runs (198 atoms): 947 to 2,629 s each on 16 vCPUs (AMD EPYC, Intel Xeon).", "PBEsol single point, with a search for lower electronic states, in the DFT code, 3 runs (198 atoms): 28 to 40 s each on one H100.", "PBEsol single point, with a search for lower electronic states, in the DFT code, 2 runs (198 atoms): 26 to 36 s each on one H200.", "RPBE single point, with a search for lower electronic states, in the DFT code, 3 runs (198 atoms): 25 to 36 s each on one H100.", "RPBE single point, with a search for lower electronic states, in the DFT code, 2 runs (198 atoms): 25 to 41 s each on one H200.", "r²SCAN relaxation (198 atoms): 17 s on one H200.", "r²SCAN relaxation, 7 runs (198 atoms): 14 to 17 s each on one H100.", "r²SCAN single point, with a search for lower electronic states, in the DFT code (198 atoms): 78 s on one H200.", "r²SCAN single point, with a search for lower electronic states, in the DFT code, 3 runs (198 atoms): 86 to 103 s each on one H100."]}